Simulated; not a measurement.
{"formula": "Y5Ir2O12", "space_group": "C2/m", "property": "vacancy", "of": {"defect": "O vacancy", "site": ["O", "4i", 0.0001, 0, 0.32], "charge": 0}, "method": {"name": "r²SCAN supercell, relaxed in a fixed cell", "program": "dft", "known_error": "In 25 pure metals the vacancy's energy was 0.3 eV from the measured one on average and up to 1.1 eV off, and O's in twelve oxides 0.8 eV and up to 1.9; no alloy or metallic compound was checked, and of magnetic compounds only two oxides, whose O vacancies were 0.3 and 0.9 eV too high."}, "notes": ["It is in an antiferromagnetic supercell of 114 atoms that repeats every 11.1 Å.", "In the compound the chemical potential of O is at most its element's, and wherever it is lower, the vacancy costs less by as much.", "Only the neutral defect was calculated, though in a crystal with a gap a charged one may cost less.", "An element's sites are numbered in the order in which the structure lists them.", "The values leave out spin–orbit coupling.", "The remaining notes are on the crystal's structure and ground state.", "The magnetic orders were compared without spin–orbit coupling, which is strong on Ir, and can change which is lowest.", "r²SCAN can choose the wrong magnetic order, or give one to a crystal that really has none."], "caution": "The crystal's structure or ground state is in some doubt; see the notes after the results.", "values": {"formation_energy_with_its_atom_put_in_its_element_eV": 2.95, "the_same_with_no_atom_moved_eV": 3.81, "element_as": "O₂ molecules", "change_of_net_moment_muB": 0.0}, "structure": {"cell": {"a": 12.3, "b": 5.955, "c": 7.185, "beta": 107.09}, "sites": [["Y", "2a", 0, 0, 0], ["Y", "4i", 0.3008, 0, 0.1388], ["Y", "4i", 0.3073, 0, 0.6694], ["Ir", "4h", 0, 0.2477, 0.5], ["O", "4i", 0.0001, 0, 0.32], ["O", "4i", 0.4999, 0, 0.6863], ["O", "8j", 0.152, 0.2492, 0.0735], ["O", "8j", 0.1656, 0.2655, 0.5844]], "relaxed_in": "r²SCAN", "starting_structure": "a calculated one from the Alexandria database"}, "ground_state": {"method": "r²SCAN", "program": "dft", "energy_above_hull_meV_per_atom": 9, "magnetic_order": "antiferromagnetic"}, "notes_on_the_results": {"notes": ["Of the sites that DFT relaxed, the cheapest is O1.", "Relaxing moves the nearest atoms: 2 Ir by 0.07 to 0.19 Å inwards; 1 Y by 0.02 Å outwards.", "The crystal's gap in r²SCAN is 0.25 eV, and the vacancy leaves no level deep in it, and no free electrons or holes. Its filled levels lie in the valence band or near it, so any electrons that it frees lie that low, which doesn't rule out a deep donor.", "A learned potential (PET-OMat) gave DFT its first guesses, and found no other low minimum by pushing the atoms around this vacancy. Also relaxed: O2, 0.14 eV higher (its largest move is Ir's 0.16 Å); O3 from its first guess, 0.58 eV higher (its largest move is Y's 0.35 Å); another O3 from its first guess, 0.59 eV higher (its largest move is Y's 0.35 Å and its highest filled level lies about 0.1 eV above the valence band); O3 from the undistorted crystal, 0.66 eV higher; another O3 from the undistorted crystal, 0.66 eV higher; O4, 0.71 eV higher; another O4, 0.72 eV higher.", "The remaining notes are on the crystal's structure and ground state.", "The ground state's band edges weren't searched for again with spin–orbit coupling, so its gap with that may be too wide.", "Without a U, the gap in r²SCAN of a compound with moments on an open d shell can be several times too narrow."]}, "run_times": {"this_property": ["The learned potential PET-OMat, relaxations of a supercell with a vacancy (113 atoms, 6 defect positions): 2.5 min on 16 vCPUs (AMD EPYC).", "r²SCAN relaxation in a fixed cell, 9 runs (8 k-points, spin-polarised): from 1.7 min (114 atoms, 6 steps) to 8.3 min (113 atoms, 8 steps) on 16 vCPUs, summing to 49 min.", "r²SCAN single point, 14 runs (113 atoms, spin-polarised): from 57 s (8 k-points) to 9.2 min (36 k-points) on 16 vCPUs, summing to 41 min.", "r²SCAN single point (38 atoms, 24 k-points, spin-polarised): 72 s on 4 vCPUs (AMD EPYC).", "r²SCAN single point, 2 runs (spin-polarised): 67 s (38 atoms, 108 k-points) and 1.7 min (113 atoms, 8 k-points) on 16 vCPUs (AMD EPYC).", "r²SCAN single point (113 atoms, 8 k-points, spin-polarised): 6 s on one H100 GPU.", "r²SCAN relaxation in a fixed cell, 2 runs (113 atoms, 8 k-points, spin-polarised): 5.8 min (11 steps) and 8.6 min (15 steps) on 16 vCPUs (AMD EPYC).", "Together these used 29 vCPU-hours and 6 s of an H100.", "Its runs, timed or not, include those on the perfect crystal, but not any shared ones behind its element's energy."]}}